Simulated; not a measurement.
{"series": "Ions by the loss of X from CuHX, in the gas", "what_changes": "the ligand X", "about": "These values are gathered from the members' own records, and the series may have further members that aren't given here. A pair of members is compared in the methods that have both. The methods disagree on it if two put it in opposite orders, each by more than any stated margin, and it's otherwise too close to tell if one is within that margin. Signs are counted likewise. A percentage is null where the mean size is within the margin. Agreement between methods doesn't show that they're right.", "quantities": [{"quantity": "the threshold at 0 K of dissociative attachment, with the electron on what is lost, in eV", "methods_and_checks": ["A threshold is the least energy that an electron has to bring for the parts at rest, with no barrier or resonance calculated, and a negative one means that the step gives out energy. Single points in PySCF, in a triple-zeta basis with diffuse functions (quadruple zeta for CCSD(T)), on ωB97X-D3(BJ) structures, with a shared spin–orbit shift and, unless the value is vertical, zero-point energy. A member may never have been made. Each ion has the lowest form that any start reached. Other isomers weren't searched for, and may lie lower. Thresholds of attachment aren't checked against measurements."], "members": [{"member": "e⁻ + CuH2 → CuH + H⁻ (X = H)", "ωB97M-V": 0.55, "PBE0-D3(BJ)": 0.74, "r²SCAN-D4": 0.93, "B2GP-PLYP-D3(BJ)": 0.08, "CCSD(T)": 0.49}, {"member": "e⁻ + CuHF → CuH + F⁻ (X = F)", "ωB97M-V": 0.01, "PBE0-D3(BJ)": 0.1, "r²SCAN-D4": 0.23, "B2GP-PLYP-D3(BJ)": -0.52, "CCSD(T)": -0.02}, {"member": "e⁻ + CuHCl → CuH + Cl⁻ (X = Cl)", "ωB97M-V": -1.08, "PBE0-D3(BJ)": -0.97, "r²SCAN-D4": -0.9, "B2GP-PLYP-D3(BJ)": -1.62, "CCSD(T)": -1.14}, {"member": "e⁻ + CuH(acac) → CuH + acac⁻ (X = acac, acetylacetonato)", "ωB97M-V": -0.2, "PBE0-D3(BJ)": -0.06, "r²SCAN-D4": 0.22, "B2GP-PLYP-D3(BJ)": -0.69}, {"member": "e⁻ + CuH(hfac) → CuH + hfac⁻ (X = hfac, hexafluoroacetylacetonato)", "ωB97M-V": -1.27, "PBE0-D3(BJ)": -1.15, "r²SCAN-D4": -0.89, "B2GP-PLYP-D3(BJ)": -1.78}, {"member": "e⁻ + CuH(dmap) → CuH + dmap⁻ (X = dmap, 1-dimethylamino-2-propoxo)", "ωB97M-V": 0.86, "PBE0-D3(BJ)": 0.98, "r²SCAN-D4": 1.21, "B2GP-PLYP-D3(BJ)": 0.43}], "agreement": {"margin": 0.05, "all methods": {"on_each_member's_sign": {"agree": 4, "disagree": 2}, "on_each_pair's_order": {"agree": 13, "disagree": 0, "too_close_to_tell": 2}}, "PBE0-D3(BJ) against ωB97M-V": {"on_each_member's_sign": {"agree": 5, "disagree": 0, "too_close_to_tell": 1}, "on_each_pair's_order": {"agree": 15, "disagree": 0}, "mean_difference": 0.128, "mean_absolute_difference_as_percent_of_the_mean_size": 19.4, "mean_absolute_difference_in_changes_between_members_as_percent_of_their_mean_size": 3.7}, "r²SCAN-D4 against ωB97M-V": {"on_each_member's_sign": {"agree": 4, "disagree": 1, "too_close_to_tell": 1}, "on_each_pair's_order": {"agree": 13, "disagree": 0, "too_close_to_tell": 2}, "mean_difference": 0.322, "mean_absolute_difference_as_percent_of_the_mean_size": 48.6, "mean_absolute_difference_in_changes_between_members_as_percent_of_their_mean_size": 10.9}, "B2GP-PLYP-D3(BJ) against ωB97M-V": {"on_each_member's_sign": {"agree": 5, "disagree": 0, "too_close_to_tell": 1}, "on_each_pair's_order": {"agree": 15, "disagree": 0}, "mean_difference": -0.495, "mean_absolute_difference_as_percent_of_the_mean_size": 74.8, "mean_absolute_difference_in_changes_between_members_as_percent_of_their_mean_size": 4.8}, "CCSD(T) against ωB97M-V": {"on_each_member's_sign": {"agree": 2, "disagree": 0, "too_close_to_tell": 1}, "on_each_pair's_order": {"agree": 3, "disagree": 0}, "mean_difference": -0.05, "mean_absolute_difference_as_percent_of_the_mean_size": 9.1, "mean_absolute_difference_in_changes_between_members_as_percent_of_their_mean_size": 1.8}}}, {"quantity": "the threshold at 0 K of dissociative ionisation, in eV", "methods_and_checks": ["A threshold is the least energy that an electron has to bring for the parts at rest, with no barrier or resonance calculated, and a negative one means that the step gives out energy. Single points in PySCF, in a triple-zeta basis with diffuse functions (quadruple zeta for CCSD(T)), on ωB97X-D3(BJ) structures, with a shared spin–orbit shift and, unless the value is vertical, zero-point energy. A member may never have been made. Each ion has the lowest form that any start reached. Other isomers weren't searched for, and may lie lower. The check that follows covers only the members that are marked as within it. On 16 measured thresholds of dissociative ionisation (of halomethanes, three hydrides and three carbonyls), ωB97M-V is off by a mean of 0.25 eV (2.1%), which passes the limit of 3% that was set beforehand, as do its trends."], "members": [{"member": "e⁻ + CuH2 → CuH⁺ + H + 2 e⁻ (X = H)", "ωB97M-V": 10.69, "PBE0-D3(BJ)": 10.69, "r²SCAN-D4": 11.06, "B2GP-PLYP-D3(BJ)": 10.59, "CCSD(T)": 10.69}, {"member": "e⁻ + CuHF → CuH⁺ + F + 2 e⁻ (X = F)", "ωB97M-V": 12.72, "PBE0-D3(BJ)": 12.69, "r²SCAN-D4": 12.97, "B2GP-PLYP-D3(BJ)": 12.83, "CCSD(T)": 12.81}, {"member": "e⁻ + CuHCl → CuH⁺ + Cl + 2 e⁻ (X = Cl)", "ωB97M-V": 11.88, "PBE0-D3(BJ)": 11.92, "r²SCAN-D4": 12.13, "B2GP-PLYP-D3(BJ)": 11.88, "CCSD(T)": 11.87}, {"member": "e⁻ + CuH(acac) → CuH⁺ + acac + 2 e⁻ (X = acac, acetylacetonato)", "ωB97M-V": 11.89, "PBE0-D3(BJ)": 11.99, "r²SCAN-D4": 12.39, "B2GP-PLYP-D3(BJ)": 12.12}, {"member": "e⁻ + CuH(hfac) → CuH⁺ + hfac + 2 e⁻ (X = hfac, hexafluoroacetylacetonato)", "ωB97M-V": 12.1, "PBE0-D3(BJ)": 12.21, "r²SCAN-D4": 12.58, "B2GP-PLYP-D3(BJ)": 12.39}, {"member": "e⁻ + CuH(dmap) → CuH⁺ + dmap + 2 e⁻ (X = dmap, 1-dimethylamino-2-propoxo)", "ωB97M-V": 12.04, "PBE0-D3(BJ)": 11.97, "r²SCAN-D4": 12.23, "B2GP-PLYP-D3(BJ)": 12.32}], "agreement": {"margin": 0.05, "all methods": {"on_each_member's_sign": {"agree": 6, "disagree": 0}, "on_each_pair's_order": {"agree": 12, "disagree": 1, "too_close_to_tell": 2}}, "PBE0-D3(BJ) against ωB97M-V": {"on_each_member's_sign": {"agree": 6, "disagree": 0}, "on_each_pair's_order": {"agree": 12, "disagree": 0, "too_close_to_tell": 3}, "mean_difference": 0.025, "mean_absolute_difference_as_percent_of_the_mean_size": 0.5, "mean_absolute_difference_in_changes_between_members_as_percent_of_their_mean_size": 12.1}, "r²SCAN-D4 against ωB97M-V": {"on_each_member's_sign": {"agree": 6, "disagree": 0}, "on_each_pair's_order": {"agree": 13, "disagree": 1, "too_close_to_tell": 1}, "mean_difference": 0.34, "mean_absolute_difference_as_percent_of_the_mean_size": 2.9, "mean_absolute_difference_in_changes_between_members_as_percent_of_their_mean_size": 21.5}, "B2GP-PLYP-D3(BJ) against ωB97M-V": {"on_each_member's_sign": {"agree": 6, "disagree": 0}, "on_each_pair's_order": {"agree": 14, "disagree": 0, "too_close_to_tell": 1}, "mean_difference": 0.135, "mean_absolute_difference_as_percent_of_the_mean_size": 1.4, "mean_absolute_difference_in_changes_between_members_as_percent_of_their_mean_size": 26.6}, "CCSD(T) against ωB97M-V": {"on_each_member's_sign": {"agree": 3, "disagree": 0}, "on_each_pair's_order": {"agree": 3, "disagree": 0}, "mean_difference": 0.0267, "mean_absolute_difference_as_percent_of_the_mean_size": 0.3, "mean_absolute_difference_in_changes_between_members_as_percent_of_their_mean_size": 4.9}}}, {"quantity": "the threshold at 0 K of dissociative attachment, with the electron on what remains, in eV", "methods_and_checks": ["A threshold is the least energy that an electron has to bring for the parts at rest, with no barrier or resonance calculated, and a negative one means that the step gives out energy. Single points in PySCF, in a triple-zeta basis with diffuse functions (quadruple zeta for CCSD(T)), on ωB97X-D3(BJ) structures, with a shared spin–orbit shift and, unless the value is vertical, zero-point energy. A member may never have been made. Each ion has the lowest form that any start reached. Other isomers weren't searched for, and may lie lower. Thresholds of attachment aren't checked against measurements."], "members": [{"member": "e⁻ + CuH2 → CuH⁻ + H (X = H)", "note": "The double hybrid lies 0.63 eV outside the other functionals' range for this value. Either side may be wrong, as where one determinant describes a species badly.", "ωB97M-V": 0.98, "PBE0-D3(BJ)": 0.86, "r²SCAN-D4": 1.03, "B2GP-PLYP-D3(BJ)": 0.23, "CCSD(T)": 0.81}, {"member": "e⁻ + CuHF → CuH⁻ + F (X = F)", "ωB97M-V": 3.02, "PBE0-D3(BJ)": 2.85, "r²SCAN-D4": 2.94, "B2GP-PLYP-D3(BJ)": 2.47, "CCSD(T)": 2.92}, {"member": "e⁻ + CuHCl → CuH⁻ + Cl (X = Cl)", "ωB97M-V": 2.18, "PBE0-D3(BJ)": 2.08, "r²SCAN-D4": 2.1, "B2GP-PLYP-D3(BJ)": 1.52, "CCSD(T)": 1.98}, {"member": "e⁻ + CuH(acac) → CuH⁻ + acac (X = acac, acetylacetonato)", "ωB97M-V": 2.19, "PBE0-D3(BJ)": 2.16, "r²SCAN-D4": 2.35, "B2GP-PLYP-D3(BJ)": 1.76}, {"member": "e⁻ + CuH(hfac) → CuH⁻ + hfac (X = hfac, hexafluoroacetylacetonato)", "ωB97M-V": 2.4, "PBE0-D3(BJ)": 2.38, "r²SCAN-D4": 2.55, "B2GP-PLYP-D3(BJ)": 2.03}, {"member": "e⁻ + CuH(dmap) → CuH⁻ + dmap (X = dmap, 1-dimethylamino-2-propoxo)", "ωB97M-V": 2.34, "PBE0-D3(BJ)": 2.14, "r²SCAN-D4": 2.2, "B2GP-PLYP-D3(BJ)": 1.96}], "agreement": {"margin": 0.05, "all methods": {"on_each_member's_sign": {"agree": 6, "disagree": 0}, "on_each_pair's_order": {"agree": 13, "disagree": 1, "too_close_to_tell": 1}}, "PBE0-D3(BJ) against ωB97M-V": {"on_each_member's_sign": {"agree": 6, "disagree": 0}, "on_each_pair's_order": {"agree": 13, "disagree": 0, "too_close_to_tell": 2}, "mean_difference": -0.107, "mean_absolute_difference_as_percent_of_the_mean_size": 4.9, "mean_absolute_difference_in_changes_between_members_as_percent_of_their_mean_size": 12.2}, "r²SCAN-D4 against ωB97M-V": {"on_each_member's_sign": {"agree": 6, "disagree": 0}, "on_each_pair's_order": {"agree": 13, "disagree": 1, "too_close_to_tell": 1}, "mean_difference": 0.01, "mean_absolute_difference_as_percent_of_the_mean_size": 5.0, "mean_absolute_difference_in_changes_between_members_as_percent_of_their_mean_size": 21.1}, "B2GP-PLYP-D3(BJ) against ωB97M-V": {"on_each_member's_sign": {"agree": 6, "disagree": 0}, "on_each_pair's_order": {"agree": 14, "disagree": 0, "too_close_to_tell": 1}, "mean_difference": -0.523, "mean_absolute_difference_as_percent_of_the_mean_size": 24.0, "mean_absolute_difference_in_changes_between_members_as_percent_of_their_mean_size": 26.0}, "CCSD(T) against ωB97M-V": {"on_each_member's_sign": {"agree": 3, "disagree": 0}, "on_each_pair's_order": {"agree": 3, "disagree": 0}, "mean_difference": -0.157, "mean_absolute_difference_as_percent_of_the_mean_size": 7.6, "mean_absolute_difference_in_changes_between_members_as_percent_of_their_mean_size": 4.9}}}]}